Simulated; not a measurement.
{"formula": "ZrO2", "space_group": "Pca2_1", "property": "a dopant's or impurity's charge states, levels and formation energy", "of": {"defect": "Gd on Zr's site"}, "series": ["Guests on Zr's site in ZrO2 (Pca2_1)", "Gd on Zr's site in different crystals"], "results": {"r²SCAN": {"method": {"name": "r²SCAN supercell at one k-point, searched from several starting structures in PBEsol, corrected for its size, and set against HSE06's band edges, with the energies of the states that are stable or nearly so from a larger supercell of 192 atoms, with the 4f electrons of Gd held in the core, as many as Gd³⁺ has", "program": "VASP 6.6.1 for the supercells and the alignment of the band edges, and our DFT code for the host's permittivities, gap in HSE06 and competing phases, with our own scripts for the search, the relaxations and the size correction", "known_error": "As it's run here, 23 levels of single acceptors were 0.20 eV from measured ones on average, or 48% of their mean depth, and mostly too deep. It gave no value for 1 more, which may be the harder ones. The tests of the method as it's run here weren't blind: the calculation, and our rules for which values count, were refined after results on those cases had been seen, though nothing was fitted to them. With earlier builds and no larger supercell, a blind test missed our pass mark on 15 acceptors, whose depths were 0.20 eV from measured ones on average (75% of the mean depth), and mostly too large. Any level at which the 4f shell of Gd gains or loses an electron is missing, and so is any charge that needs one. Localised holes have come out as much as 0.8 eV too deep, which for Zn in Ga₂O₃ was 108% of the measured depth. Formation energies were checked only for 8 interstitial 3d metals in Si, and were 0.43 eV (16%) from measured ones on average, and mostly too low.", "formation_energies": "They are VASP's, all raised by 0.27 eV, which is our DFT code's difference from it on single points at a charge of −1, each with its own elements. That is because VASP's PAW files here are lighter."}, "values": {"host_band_gap_in_HSE06_eV": 5.5, "stable_charges": [1, 0, -1], "transition_levels": [{"charges": "+1/0", "rests_on": "the carrier's orbital in the distorted cell without it, which avoids self-interaction", "above_valence_band_eV": 0.61, "below_conduction_band_eV": 4.89}, {"charges": "0/-1", "rests_on": "the carrier's orbital in the distorted cell without it, which avoids self-interaction", "above_valence_band_eV": 0.73, "below_conduction_band_eV": 4.77, "kind": "hole localised at the defect"}], "formation_energy_with_fermi_level_at_valence_band_top_eV": {"+1": 1.35, "0": 1.96, "-1": 2.69}, "formation_energy_with_fermi_level_in_mid_gap_eV": -0.06, "growth_for_these_energies": {"favours_the_defect": "most", "chemical_potentials_from_elements_at_0_K_eV": {"Gd": -7.95, "Zr": -8.99}, "in_equilibrium_with": ["O₂ gas at 1000 K and 1 bar", "solid Gd₄Zr₃O₁₂ (structure by analogy)"]}, "unpaired_electrons_outside_4f_shells": {"+1": 0, "0": 1, "-1": 0}, "capture_of_a_carrier": {"charge_before": 0, "captures": "electron", "zero_phonon_line_eV": 4.77, "relaxation_energy_eV": 1.08, "mean_phonon_energy_meV": 55, "huang_rhys_factor": 19.6, "classical_barrier_to_nonradiative_capture_eV": 3.16, "emission_peak_if_radiative_eV": 3.69, "emission_width_at_300_K_eV": 0.65}, "further_charges_may_be_stable": true}, "bader_charges": {"method": "Bader's partition of r²SCAN's density in our DFT code, on VASP's structures and spins, in units of e. They are usually much smaller than formal charges.", "by_the_cell's_charge": {"+1": {"guest": 2.19, "atom_that_it_replaces": 2.69, "nearest_neighbours": [{"element": "O", "count": 7, "mean_charge": -1.18, "in_the_perfect_crystal": -1.35}]}, "−1": {"guest": 2.2, "atom_that_it_replaces": 2.69, "nearest_neighbours": [{"element": "O", "count": 7, "mean_charge": -1.35, "in_the_perfect_crystal": -1.35}]}}}, "second_code": {"method": "Our DFT code repeated the stable states in r²SCAN as single points on VASP's structures and spins, with its own PAW files and its own energies of the elements. It then searched each for a lower electronic state, with the spin free and the atoms held. The structures, the band edges, any change in a larger supercell and any hydrogen-like estimate are taken from the first calculation, so those aren't checked. For a localised carrier only the closed shell at its structure was repeated, since its energy is taken from that.", "levels_above_valence_band": {"(+1/0)": {"VASP_eV": 0.61, "dft_eV": 0.62, "difference_as_percent_of_the_gap": 0.2}, "(0/−1)": {"VASP_eV": 0.73, "dft_eV": 0.72, "difference_as_percent_of_the_gap": 0.0}}, "formation_energy_from_the_elements_in_mid_gap": {"VASP_eV": 0.71, "dft_eV": 0.98, "difference_as_percent": 37.6}, "search_by_charge": {"+1": "It found no state more than 0.05 eV lower.", "−1": "It found no state more than 0.05 eV lower."}}}, "HSE06": {"method": {"name": "HSE06 supercell at one k-point, with the atoms relaxed from where r²SCAN left them after a search in PBEsol, and corrected for its size, with r²SCAN's changes of energy in a larger supercell of 192 atoms, with the 4f electrons of Gd held in the core, as many as Gd³⁺ has", "program": "Our DFT code, after the semilocal runs in VASP 6.6.1, with our own scripts for the search, the relaxations and the size correction", "known_error": "As it's run here, 22 levels of single acceptors were 0.12 eV from measured ones on average, or 29% of their mean depth. It gave no value for 2 more, which may be the harder ones. The tests of the method as it's run here weren't blind: the calculation, and our rules for which values count, were refined after results on those cases had been seen, though nothing was fitted to them. Any level at which the 4f shell of Gd gains or loses an electron is missing, and so is any charge that needs one. It usually binds a localised hole less deeply than the study in r²SCAN does."}, "values": {"host_band_gap_eV": 5.53, "stable_charges": [1, -1], "transition_levels": [{"charges": "+1/-1", "above_valence_band_eV": 0.8, "below_conduction_band_eV": 4.72}], "further_charges_may_be_stable": true}}, "DD-RSH-CAM": {"method": {"name": "DD-RSH-CAM supercell at one k-point, with the atoms relaxed from where r²SCAN left them after a search in PBEsol, and corrected for its size, with r²SCAN's changes of energy in a larger supercell of 192 atoms, with the 4f electrons of Gd held in the core, as many as Gd³⁺ has", "program": "Our DFT code, after the semilocal runs in VASP 6.6.1, with our own scripts for the search, the relaxations and the size correction", "known_error": "As it's run here, 20 levels of single acceptors were 0.53 eV from measured ones on average, or 122% of their mean depth, and mostly too deep. We count that as a miss. It gave no value for 4 more, which may be the harder ones. The tests of the method as it's run here weren't blind: the calculation, and our rules for which values count, were refined after results on those cases had been seen, though nothing was fitted to them. Any level at which the 4f shell of Gd gains or loses an electron is missing, and so is any charge that needs one. Localised holes have come out over 1 eV too deep, which for Li in MgO is over 150% of the measured depth."}, "values": {"host_band_gap_eV": 6.48, "stable_charges": [1, -1], "transition_levels": [{"charges": "+1/-1", "rests_on": "a bond between the host's own O atoms, which the guest hardly binds or doesn't bind, in the structure that was found", "above_valence_band_eV": 1.46, "below_conduction_band_eV": 5.01}], "further_charges_may_be_stable": true}}}, "formation_energy_from_the_elements_in_mid_gap": {"about": "The guest comes from its element at 0 K, and any atom that it replaces returns to its own, so no compound limits their chemical potentials. The Fermi level is in the middle of HSE06's gap, and each method has its own lowest charge there. The elements have r²SCAN's structures and magnetic orders in each method, but for weak moments and moves worth under 0.05 eV, and any change that r²SCAN found in a larger supercell is added in each. Unless it's noted otherwise, the r²SCAN and rev-vdW-DF2 values are VASP's, shifted by our DFT code's difference from it on single points in r²SCAN. The HSE06 value comes from the same code and supercells as its levels, with no dispersion forces. The rev-vdW-DF2 value comes from single points in VASP on r²SCAN's structures and spins, at each charge within 0.5 eV of the lowest in r²SCAN. HSE06's and rev-vdW-DF2's formation energies haven't been checked against measurements. HSE06's value rests on elemental Zr, and a hybrid is poorly suited to a metal with partly filled d bands. The shift of VASP's values is 0.27 eV upwards. The 4f electrons of Gd are held in the core, in the metal too, which may move all these values alike by some tenths of an eV.", "r²SCAN": {"program": "VASP, shifted towards our DFT code", "charge": -1, "energy_eV": 0.98}, "HSE06": {"program": "our DFT code", "charge": -1, "energy_eV": 1.0, "by_charge_with_fermi_level_at_valence_band_top_eV": {"+1": 2.16, "−1": 3.77}}, "rev-vdW-DF2": {"program": "VASP, shifted towards our DFT code", "charge": -1, "energy_eV": 0.85}, "agreement": {"on_the_sign": "they agree", "spread_eV": 0.15, "spread_as_percent_of_the_mean_size": 16}}, "explaining_quantities": {"about": "These are for the first supercell, and the charges that came out stable, except those whose energy is only an estimate. Each functional relaxes from the last one's structure, and stops once it's predicted to gain under 8 meV more (16 in r²SCAN, after its first step), so distances may be a few hundredths of an Å off its own minimum, or still the last one's. One k-point can split bonds that should be equal, by as much as 6% for a soft centre in a narrow gap, and so a splitting of that size doesn't show a real distortion. A guest's move off its site may be false too. Orbitals are Kohn–Sham ones at the supercell's one k-point, which misses the band edges, and count from that functional's own valence-band top with no correction for the cell's charge, so they aren't transition levels. The nearest atoms needn't all be bonded.", "host_band_edges_on_r²SCAN's_structure_with_the_mean_potentials_aligned": {"r²SCAN": {"valence_band_top_eV": 0.0, "conduction_band_bottom_eV": 4.39}, "HSE06": {"valence_band_top_eV": -0.73, "conduction_band_bottom_eV": 4.77}}, "host_static_permittivity_in_r²SCAN_principal_values": [21.9, 27.6, 28.1], "r²SCAN": {"moments_and_shares": "within VASP's atomic spheres", "nearest_atoms_of_the_replaced_atom_Å": {"O": [2.04, 2.13, 2.16, 2.16, 2.26, 2.26]}, "by_charge": {"+1": {"no_atom_moved_in_this_functional": true, "nearest_atoms_Å": {"O": [2.13, 2.16, 2.25, 2.29, 2.32, 2.32, 2.37]}, "guest_off_its_site_Å": 0.25, "largest_move_of_a_host_atom_Å": 0.92, "the_cell's_moment_μB": 0, "highest_filled_orbital": {"eV": -0.06, "percent_on_the_guest": 0}, "lowest_empty_orbital": {"eV": 3.43, "percent_on_the_guest": 1}}, "0": {"nearest_atoms_Å": {"O": [2.17, 2.24, 2.29, 2.29, 2.33, 2.37, 2.37]}, "guest_off_its_site_Å": 0.05, "largest_move_of_a_host_atom_Å": 0.24, "percent_of_the_trapped_carrier_on_the_guest": 2}, "-1": {"no_atom_moved_in_this_functional": true, "nearest_atoms_Å": {"O": [2.17, 2.24, 2.3, 2.3, 2.3, 2.36, 2.37]}, "guest_off_its_site_Å": 0.05, "largest_move_of_a_host_atom_Å": 0.17, "the_cell's_moment_μB": 0, "highest_filled_orbital": {"eV": -0.06, "percent_on_the_guest": 0}, "lowest_empty_orbital": {"eV": 4.45, "percent_on_the_guest": 0}}}}, "HSE06": {"moments_and_shares": "Hirshfeld's and Voronoi's, in our DFT code", "nearest_atoms_of_the_replaced_atom_Å": {"O": [2.04, 2.13, 2.13, 2.15, 2.16, 2.26, 2.29]}, "by_charge": {"+1": {"nearest_atoms_Å": {"O": [2.16, 2.25, 2.31, 2.32, 2.34, 2.4]}, "guest_off_its_site_Å": 0.25, "largest_move_of_a_host_atom_Å": 0.99, "the_cell's_moment_μB": 0, "highest_filled_orbital": {"eV": -0.06, "percent_on_the_guest": 0}, "lowest_empty_orbital": {"eV": 5.26, "percent_on_the_guest": 1}}, "-1": {"nearest_atoms_Å": {"O": [2.19, 2.25, 2.31, 2.32, 2.32, 2.38, 2.38]}, "guest_off_its_site_Å": 0.06, "largest_move_of_a_host_atom_Å": 0.19, "the_cell's_moment_μB": 0, "highest_filled_orbital": {"eV": -0.07, "percent_on_the_guest": 0}, "lowest_empty_orbital": {"eV": 5.6, "percent_on_the_guest": 0}}}}, "DD-RSH-CAM": {"moments_and_shares": "Hirshfeld's and Voronoi's, in our DFT code", "nearest_atoms_of_the_replaced_atom_Å": {"O": [2.04, 2.12, 2.12, 2.13, 2.17, 2.26, 2.32]}, "by_charge": {"+1": {"nearest_atoms_Å": {"O": [2.15, 2.17, 2.26, 2.31, 2.31, 2.36, 2.43]}, "guest_off_its_site_Å": 0.25, "largest_move_of_a_host_atom_Å": 1.03, "the_cell's_moment_μB": 0, "highest_filled_orbital": {"eV": -0.06, "percent_on_the_guest": 0}, "lowest_empty_orbital": {"eV": 6.3, "percent_on_the_guest": 1}}, "-1": {"nearest_atoms_Å": {"O": [2.19, 2.26, 2.3, 2.32, 2.34, 2.39, 2.41]}, "guest_off_its_site_Å": 0.07, "largest_move_of_a_host_atom_Å": 0.2, "the_cell's_moment_μB": 0, "highest_filled_orbital": {"eV": -0.07, "percent_on_the_guest": 0}, "lowest_empty_orbital": {"eV": 6.55, "percent_on_the_guest": 0}}}}}, "structure": {"host": {"relaxed_in": "r²SCAN", "relaxed_by": "our DFT code", "cell": {"a": 5.286, "b": 5.072, "c": 5.097}, "sites": [["Zr", "4a", 0.0306, 0.2335, 0], ["O", "4a", 0.1342, 0.4323, 0.3583], ["O", "4a", 0.2294, 0.9637, 0.7512]], "starting_structure": "a calculated one from the Materials Project"}, "defect_in_r²SCAN": {"supercell_vectors_Å": [[10.572, 0.0, 0.0], [5.286, -10.144, 0.0], [5.286, 0.0, -10.195]], "the_16_nearest_atoms_from_the_guest_by_charge_Å": {"+1": [["O", -1.41, -0.99, 1.26], ["O", 0.15, 1.91, -1.0], ["O", 1.41, -1.28, 1.19], ["O", 1.25, -1.23, -1.48], ["O", 0.7, 1.15, 1.88], ["O", -1.58, -0.88, -1.46], ["O", 1.59, 1.45, -1.0], ["O", -1.86, 1.74, 1.46], ["O", -0.73, -3.13, -0.84], ["Zr", -0.23, -2.25, 2.46], ["Zr", -2.59, -2.21, -0.14], ["Zr", 2.44, 0.17, 2.42], ["Zr", -0.22, -2.18, -2.7], ["Zr", 2.75, -2.19, -0.17], ["O", -3.34, 1.21, -0.91], ["Zr", 2.42, 0.11, -2.8]], "0": [["O", -0.87, 1.82, -0.79], ["O", -1.41, -1.09, 1.36], ["O", 1.18, -1.46, -1.31], ["O", 1.87, 1.06, -0.82], ["O", -1.61, -1.09, -1.3], ["O", 0.77, 1.11, 1.95], ["O", 1.32, -1.43, 1.35], ["O", -1.93, 1.61, 1.78], ["Zr", 2.37, -0.03, -2.55], ["Zr", -0.27, -2.38, -2.53], ["O", 0.6, 1.0, -3.29], ["Zr", -0.3, -2.41, 2.57], ["Zr", -2.61, -2.4, 0.02], ["Zr", 2.4, -0.13, 2.62], ["O", -0.82, -3.4, -0.7], ["Zr", 2.68, -2.37, 0.0]], "-1": [["O", -0.87, 1.82, -0.8], ["O", -1.42, -1.1, 1.33], ["O", 1.89, 1.04, -0.81], ["O", 0.64, 1.0, 1.97], ["O", 1.17, -1.47, -1.34], ["O", -1.61, -1.09, -1.33], ["O", 1.33, -1.44, 1.32], ["O", -2.02, 1.64, 1.77], ["Zr", 2.36, -0.03, 2.55], ["Zr", 2.36, -0.03, -2.57], ["O", 0.59, 0.99, -3.3], ["Zr", -0.28, -2.38, -2.56], ["Zr", -0.29, -2.4, 2.54], ["Zr", -2.62, -2.4, -0.01], ["O", -0.82, -3.4, -0.73], ["Zr", 2.68, -2.37, -0.03]]}}}, "notes": {"on all the methods": ["Charges from +1 to −1 were calculated, in a supercell of 96 atoms whose images lie 10.6 Å apart. There, at one mean-value k-point, away from Γ, VASP relaxed 59 defect structures with PBEsol, and then, with r²SCAN, the best at each charge that the defect held. A relaxation stops, often at its first step in the second functional, once it is predicted to gain under 4 meV more in the first or 8 meV in the second (16 after its first step), and that gain is counted. One that runs out of steps may have up to 50 meV left. The size correction (after Kumagai and Oba) uses a static permittivity of 22 to 28 by axis. Of the structures in PBEsol, 16 began from random distortions, at charges of +1 and −1, and ten of these came to no usable end. Where PBEsol left other forms near the best there, the lowest few were relaxed in r²SCAN too. Last, at +1, 16 in PBEsol began with two of the host's O atoms joined. That stage found no clearly lower state that is counted.", "The 4f electrons of Gd are held in the core, so any band edge, level or trapping that they would bring is left out.", "The search didn't go past a charge of +1, at which two O are bonded to each other. Such a state can often take a further hole, so a higher charge may be stable.", "This Gd has no valence electron left to give once the defect's charge is −1, so at +1 the further holes are on the host's atoms.", "Only the nearest neighbours are listed, so longer bonds may be left out.", "Every value leaves out spin–orbit coupling, which in r²SCAN hardly changes the host's gap.", "The host was relaxed with its symmetry kept. On a coarser k-mesh that both codes took, VASP's gap with the supercell's PAW files differs from our DFT code's in HSE06 by +0.004 eV (+0.1%), and in DD-RSH-CAM by +0.013 eV (+0.2%).", "DD-RSH-CAM's share of exact exchange comes from the electronic permittivity in r²SCAN, and wasn't made self-consistent. Fitted to the screening in the random-phase approximation on r²SCAN's bands, its inverse range is 1.49 Å⁻¹.", "The search can still miss a lower structure. In 91 settled defects of a random sample, twelve further random starting structures at each charge that they held lowered the least energy at some Fermi level by over 0.1 eV in 11, in r²SCAN's first supercell. The median of those falls was 0.4 eV (17% of the gap), and the largest 1.9 eV. Counting unstable charges too, 27 of 424 states fell by over 0.1 eV. This record's values include no such further random structures.", "To scale any error here, 0.1 eV is 1.8% of this crystal's gap in HSE06. The tests and other runs of ours that the methods' notes cite mostly used earlier builds of the programs."], "on r²SCAN": ["Aligned by the mean electrostatic potential, HSE06's valence-band top lies 0.73 eV below r²SCAN's, and its conduction-band bottom 0.38 eV above r²SCAN's, whose gap is 4.39 eV with the supercell's settings. Unless it is said below, a deep level stays put while those edges move, so its depth changes by that edge's shift.", "With r²SCAN, VASP also relaxed the states that are stable or nearly so in a larger supercell, of 192 atoms whose images lie 14.4 Å apart, and corrected them likewise. That changed their energies by −0.02 eV at +1, −0.01 eV at 0 with the hole trapped and −0.02 eV at −1. The results include those changes, while the structures and the relaxation that follows a capture are the first cell's. Any other charge takes the change of the nearest one that was repeated without a trapped carrier. Counting from the valence-band top, the first cell alone gave (+1/0) at 0.59 eV; (0/−1) at 0.74 eV.", "At the level (0/−1) the hole is localised on a pair of O that were 2.70 Å apart. Its energy is taken from the orbital that it empties, in the distorted cell with that orbital filled, since r²SCAN would spread it out, and moves with the valence-band top from r²SCAN to HSE06.", "At a charge of −1, it has 7 O at 2.17 to 2.37 Å, where Zr had 7 O at 2.04 to 2.27 Å. At a charge of +1, it has 7 O at 2.13 to 2.37 Å, where Zr had 7 O at 2.04 to 2.27 Å, and lies 0.3 Å off the site, and one O atom has moved 0.9 Å off its site, and two O have formed a bond of 1.51 Å. At a charge of 0 the defect has the localised hole. It is shared by two O, which close from 2.70 to 2.41 Å and hold 49% and 29% of its orbital.", "At a charge of 0 the defect can capture an electron from the conduction-band bottom, which frees 4.77 eV. The atoms then move, by 2.2 amu^½ Å in mass-weighted distance, and give 1.08 eV to phonons, so the emission peaks at 3.69 eV. Of that relaxation, 0.29 eV is the correction for the cell's size, mostly for the ions' polarisation beyond it. The motion and its forces are only those within the cell. By the forces that set off that motion, the phonons' mean energy is 55 meV, and so the Huang–Rhys factor is 20. That makes the band 0.57 eV wide at half its height in the cold, and 0.65 eV at 300 K. The two states' parabolas cross 3.2 eV up, which is the classical barrier to capture without light. Any error in HSE06's gap passes into these energies. Stiff modes rule the phonons' mean energy, so the Huang–Rhys factor is a lower bound. This isn't the light of a transition within Gd's own d or f shells, which wasn't calculated. The electron is taken from its band's edge, though by this method it first traps itself in this crystal, by perhaps 0.28 eV, which would lower the zero-phonon line by as much. In our tests of an earlier version of this method in GaN, emission peaks were 0.15 to 0.9 eV too low, or 4 to 26% of its gap.", "By this method a hole also traps itself in the perfect crystal, by 0.52 eV, so no more than the rest of its depth binds it to the defect.", "O₂ is taken as no richer than at 1000 K and 1 bar, and all else is at 0 K. With the Fermi level less than 2.81 eV below the conduction-band bottom its energy is below zero, so it would form until it had pushed the Fermi level back.", "By this method, the last hole at a charge of +1 is bound hardly more deeply, if at all, than one that traps itself in the perfect crystal, which gains 0.52 eV with its self-interaction avoided. So it may belong or pass to the host, and that charge may not be stable. The charge 0 is stable by only 0.06 eV, which is within this method's error, so it may not be stable at all. HSE06 often makes so wide a gap too narrow, by a few tenths of an eV or, in the widest, by over 2 eV, so levels may lie further from one edge or both than is given, and one just inside the true gap may be missed. The edges' error also passes into the formation energies of charged states, and of those with a shallow or localised carrier.", "The chemical potentials rest on energies at 0 K in r²SCAN, by our DFT code, of the elements, the host and any competing phases, each relaxed within its symmetry and searched for lower magnetic states in small cells. Those phases were picked from lists of known and predicted crystals by earlier calculations and learned potentials' estimates, so one may have been missed. Unmeasured cells that seem to be only the host with a little of the guest weren't counted.", "The potentials depend on a compound of which our lists have no measured structure. If it isn't really so stable, the defect would usually cost less.", "In our DFT code's runs too the 4f electrons of Gd were held in the core, which can put a potential that is counted from the metal some tenths of an eV off.", "Between the charges +1 and −1 this Gd's Bader charge changes by only 0.01 e, so the carriers that make that difference probably lie mostly on the host's atoms."], "on HSE06": ["Our DFT code then relaxed the perfect cell and three of the defect's structures in HSE06, on the same lattice. The perfect cell's atoms moved by up to 0.02 Å, which gained 0.05 eV, and the defect's structures were given the same moves beforehand. The valence-band top and the gap of 5.53 eV are HSE06's by our DFT code for the crystal's own cell, whose atoms were relaxed likewise, but on a k-mesh and with its symmetry kept. That widened the gap by 0.03 eV.", "At each structure's end our DFT code searched for a lower electronic state, with the net spin free. The atoms were held in that search, so it can miss a state that is lower only once they have moved. For the states that count it found none more than 0.03 eV lower.", "With r²SCAN, VASP also relaxed the states that are stable or nearly so in a larger supercell, of 192 atoms whose images lie 14.4 Å apart, and corrected them likewise. That changed their energies by −0.02 eV at +1, −0.01 eV at 0 and −0.02 eV at −1. HSE06 wasn't run in that cell, and its energies at those charges are given the same changes. Any other charge takes the change of the nearest one that was repeated without a trapped carrier. Where its own hole is spread and not trapped, that state takes the change of the one without it.", "As the Fermi level rises through the gap, the defect's charge goes from +1 to −1. (+1/−1) lies 0.80 eV above the valence-band top and 4.72 eV below the conduction-band bottom. It takes more than one electron at once (negative U), and there the charge 0 lies 0.20 eV higher.", "Counting from the valence-band top, the study from r²SCAN's energies, in HSE06's gap of 5.50 eV on r²SCAN's structure, has (+1/0) at 0.61 eV; (0/−1) at 0.73 eV. That study's energy at a charge of 0 isn't plain r²SCAN's, whose self-interaction tends to spread a carrier. The trapped hole's energy is taken from its orbital, as calculated in the same structure without that carrier.", "At a charge of −1, it has 7 O at 2.19 to 2.38 Å, where Zr had 7 O at 2.04 to 2.29 Å.", "The defect's own relaxation in HSE06 gained 0.06 eV at +1, 0.04 eV at 0 and 0.02 eV at −1. With self-interaction taken out, the study in r²SCAN traps a hole 0.73 eV from the valence-band top, at a charge of 0. Methods can differ by half an eV or more on such a carrier, even on one structure.", "The following capture's numbers are only for information, and aren't settled, since one of its two states isn't counted as stable. At a charge of 0 the defect can capture an electron from the conduction-band bottom, which frees 4.93 eV. The atoms then move, by 2.4 amu^½ Å in mass-weighted distance, and give 1.27 eV to phonons, so the emission peaks at 3.65 eV. Of that relaxation, 0.28 eV is the correction for the cell's size, mostly for the ions' polarisation beyond it. The motion and its forces are only those within the cell. By the forces that set off that motion, the phonons' mean energy is 56 meV, and so the Huang–Rhys factor is 23. That makes the band 0.63 eV wide at half its height in the cold, and 0.71 eV at 300 K. The two states' parabolas cross 2.6 eV up, which is the classical barrier to capture without light. Any error in HSE06's gap passes into these energies. This capture is at the level (0/−1), 0.60 eV above the valence-band top and 4.93 eV below the conduction-band bottom. That isn't among the levels above, since the state at a charge of 0 misses being stable by 0.20 eV where it comes nearest. In that state, with one unpaired electron and 86% of the atoms' spin on two O, it has 7 O at 2.19 to 2.39 Å, where Zr had 7 O at 2.04 to 2.29 Å.", "HSE06 often makes so wide a gap too narrow, by a few tenths of an eV or, in the widest, by over 2 eV, so levels may lie further from one edge or both than is given, and one just inside the true gap may be missed."], "on DD-RSH-CAM": ["Our DFT code then relaxed the perfect cell and three of the defect's structures in DD-RSH-CAM, on the same lattice. The perfect cell's atoms moved by up to 0.06 Å, which gained 0.20 eV, and the defect's structures were given the same moves beforehand. The valence-band top and the gap of 6.48 eV are DD-RSH-CAM's by our DFT code for the crystal's own cell, whose atoms were relaxed likewise, but on a k-mesh and with its symmetry kept. That widened the gap by 0.08 eV. DD-RSH-CAM's share of exact exchange falls from 100% at short range to 20% at long range, which is the inverse of the crystal's electronic permittivity, and is half way between at 0.3 Å. Where a band edge is made of d levels whose shell isn't full, DD-RSH-CAM's gap can be far too wide: by 1 to 3 eV in the monoxides from MnO to NiO (Liu et al., 2020, J. Phys.: Condens. Matter 32, 015502). In our tests it is 0.7 eV too wide in TiO₂, whose shell is empty, and in LiCoO₂, whose cobalt has no moment, it is 6.5 eV where HSE06 gives 4.2.", "At each structure's end our DFT code searched for a lower electronic state, with the net spin free. The atoms were held in that search, so it can miss a state that is lower only once they have moved. For the states that count it found none more than 0.03 eV lower.", "With r²SCAN, VASP also relaxed the states that are stable or nearly so in a larger supercell, of 192 atoms whose images lie 14.4 Å apart, and corrected them likewise. That changed their energies by −0.02 eV at +1, −0.01 eV at 0 and −0.02 eV at −1. DD-RSH-CAM wasn't run in that cell, and its energies at those charges are given the same changes. Any other charge takes the change of the nearest one that was repeated without a trapped carrier. Where its own hole is spread and not trapped, that state takes the change of the one without it.", "As the Fermi level rises through the gap, the defect's charge goes from +1 to −1. (+1/−1) lies 1.46 eV above the valence-band top and 5.01 eV below the conduction-band bottom. It takes more than one electron at once (negative U), and there the charge 0 lies 0.11 eV higher.", "Counting from the valence-band top, the study from r²SCAN's energies, in HSE06's gap of 5.5 eV, has (+1/0) at 0.61 eV; (0/−1) at 0.73 eV. That puts (+1/0) 4.89 eV and (0/−1) 4.77 eV below HSE06's conduction-band bottom. That study's energy at a charge of 0 isn't plain r²SCAN's, whose self-interaction tends to spread a carrier. The trapped hole's energy is taken from its orbital, as calculated in the same structure without that carrier.", "At a charge of −1, it has 7 O at 2.19 to 2.41 Å, where Zr had 7 O at 2.03 to 2.33 Å. At a charge of +1, it has 7 O at 2.15 to 2.43 Å, where Zr had 7 O at 2.03 to 2.33 Å, and lies 0.3 Å off the site, and one O atom has moved 1.0 Å off its site, and two O have formed a bond of 1.44 Å.", "The defect's own relaxation in DD-RSH-CAM gained 0.14 eV at +1, 0.11 eV at 0 and 0.05 eV at −1. With self-interaction taken out, the study in r²SCAN traps a hole 0.73 eV from the valence-band top, at a charge of 0. Methods can differ by half an eV or more on such a carrier, even on one structure.", "The following capture's numbers are only for information, and aren't settled, since one of its two states isn't counted as stable. At a charge of 0 the defect can capture an electron from the conduction-band bottom, which frees 5.12 eV. The atoms then move, by 2.6 amu^½ Å in mass-weighted distance, and give 1.41 eV to phonons, so the emission peaks at 3.71 eV. Of that relaxation, 0.29 eV is the correction for the cell's size, mostly for the ions' polarisation beyond it. The motion and its forces are only those within the cell. By the forces that set off that motion, the phonons' mean energy is 55 meV, and so the Huang–Rhys factor is 26. That makes the band 0.66 eV wide at half its height in the cold, and 0.74 eV at 300 K. The two states' parabolas cross 2.4 eV up, which is the classical barrier to capture without light. Any error in DD-RSH-CAM's gap passes into these energies. This capture is at the level (0/−1), 1.35 eV above the valence-band top and 5.12 eV below the conduction-band bottom. That isn't among the levels above, since the state at a charge of 0 misses being stable by 0.11 eV where it comes nearest. In that state, with one unpaired electron and 74% of the atoms' spin on one O, it has 7 O at 2.19 to 2.40 Å, where Zr had 7 O at 2.03 to 2.33 Å.", "At a charge of +1, some of the holes are in a bond between the host's own O atoms. In DD-RSH-CAM the lowest such bond that we found in the perfect crystal, calculated likewise, has its own level (+2/0) 1.41 eV above the valence-band top. The defect's state in DD-RSH-CAM lies only 0.11 eV lower than it would with such holes in such bonds far away, so the level (+1/−1) is nearly the host's own."]}, "run_times": ["HSE06 single point, with a search for lower states, in our DFT code (96 atoms): 512 s on 8 vCPUs (AMD EPYC).", "HSE06 relaxation, with a search for lower states, in our DFT code (96 atoms): 405 s on 8 vCPUs (AMD EPYC).", "HSE06 band edges of the host in our DFT code (12 atoms): 16 s on 16 vCPUs (AMD EPYC).", "HSE06 relaxation of the host's own cell in our DFT code (12 atoms): 37 s on 8 vCPUs (AMD EPYC).", "HSE06 band edges of the host in our DFT code (12 atoms): 73 s on 8 vCPUs (Intel Xeon).", "HSE06 relaxation, with a search for lower states, in our DFT code, 3 runs (96 atoms): 19 to 30 s each on one H200.", "DD-RSH-CAM single point, with a search for lower states, in our DFT code (96 atoms): 825 s on 8 vCPUs (AMD EPYC).", "DD-RSH-CAM relaxation, with a search for lower states, in our DFT code (96 atoms): 855 s on 8 vCPUs (AMD EPYC).", "DD-RSH-CAM band edges of the host in our DFT code (12 atoms): 26 s on 16 vCPUs (AMD EPYC).", "DD-RSH-CAM relaxation of the host's own cell in our DFT code (12 atoms): 79 s on 8 vCPUs (AMD EPYC).", "DD-RSH-CAM band edges of the host in our DFT code (12 atoms): 36 s on 8 vCPUs (AMD EPYC).", "DD-RSH-CAM relaxation, with a search for lower states, in our DFT code, 3 runs (96 atoms): 31 to 60 s each on one H200.", "HSE06 single point, with a search for lower states, in our DFT code (96 atoms): 11 s on one H200.", "DD-RSH-CAM single point, with a search for lower states, in our DFT code (96 atoms): 35 s on one H200.", "HSE06 single point of a reference in our DFT code, 2 runs (2 atoms): 27 to 41 s each on 8 vCPUs (AMD EPYC).", "r²SCAN single point, with a search for lower states, in our DFT code, 4 runs (96 atoms): 65 to 106 s each on 8 vCPUs (AMD EPYC).", "r²SCAN single point of a reference in our DFT code, 2 runs (2 atoms): 6 to 8 s each on 8 vCPUs (AMD EPYC)."]}